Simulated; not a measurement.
{"formula": "CdBeTe2", "space_group": "Pmc2_1", "property": "lattice thermal conductivity", "of": {"temperature_K": 300}, "method": {"name": "the phonons' Boltzmann equation with three-phonon, four-phonon and isotope scattering, and wave-like tunnelling between branches, on forces from r²SCAN+rVV10", "program": "The DFT code, phono3py 4.13 and FourPhonon 1.3, with our own scripts for the force constants", "known_error": "In our test of r²SCAN near 300 K on 44 crystals that are bonded in three dimensions, it lay typically 13% above single crystals' measured values and 50% above polycrystals', and one in ten was off by a factor of 2."}, "notes": ["Cd and Be are ordered here on sites with like surroundings, over which a real sample may mix them at random. The conductivity is the ordered model's. Scattering by disorder is left out, so the disordered alloy's may be several times lower, above all where it mixes unlike masses.", "The conductivity is a mean over directions, for the perfect lattice as it is at 0 K, whether or not that survives to this temperature.", "The force constants were fitted to the forces in 178 randomly displaced supercells, with Born charges found by perturbation theory with r²SCAN.", "The strongest bonds set the cubic forces' share, which says little of a loosely held atom.", "The carriers' medians are weighted by the heat that each mode carries, and that of the free path needn't be the product of the other two. These medians follow whichever modes still carry the heat, so more scattering can raise them.", "Branches are counted from the lowest at each wavevector.", "The phonons' mesh has 1,377 wavevectors, and a listed mode's share of the heat is that of all its equivalent wavevectors together. The modes nearest Γ also stand for the longer waves that the mesh misses, so their shares, and those of the lowest frequencies, depend on the mesh.", "Tunnelling between branches is in the conductivity, and is left out of the shares of the heat and of the medians.", "The grains' walls are taken to scatter every phonon. The values by axis within one grain include tunnelling.", "An element's sites are numbered in the order in which the structure lists them.", "Wavevectors q are in the reciprocal axes of the conventional cell.", "The values leave out spin–orbit coupling.", "The remaining notes are on the crystal's structure and ground state.", "The gap in r²SCAN+rVV10 is typically 20 to 30% too narrow, by our tests.", "With spin–orbit coupling a gap in r²SCAN+rVV10 is usually too narrow, so it needn't be nearer the real one than the gap without."], "values": {"conductivity_W_per_m_K": 7.0, "conductivity_by_axis_W_per_m_K": {"a": 8.4, "b": 6.2, "c": 6.3}, "isotopically_pure_conductivity_W_per_m_K": 7.2, "conductivity_in_100_nm_grains_W_per_m_K": 3.4, "conductivity_by_axis_within_one_100_nm_grain_W_per_m_K": {"a": 4.7, "b": 2.8, "c": 2.7}, "frequency_below_which_heat_is_carried_in_100_nm_grains_cm-1": {"50%": 48, "90%": 114}, "percent_of_heat_by_the_lowest_three_branches_in_100_nm_grains": 48, "lattice_thermal_diffusivity_mm2_per_s": 5.2, "isochoric_heat_capacity_MJ_per_m3_K": 1.35, "heat_carriers": {"median_free_path_nm": 110, "median_speed_km_per_s": 1.8, "median_lifetime_ps": 62, "percent_of_heat_capacity_that_carries_half_the_heat": 1.1}, "frequency_below_which_heat_is_carried_cm-1": {"50%": 31, "90%": 86}, "percent_of_heat_by_frequency_cm-1": {"0 to 20": 26, "20 to 40": 36, "40 to 60": 18, "60 to 80": 9, "80 to 100": 3, "100 to 120": 3, "over 120": 4}, "percent_of_heat_by_branch": {"1": 25, "2": 24, "3": 19, "4": 6, "5": 6, "6": 2, "7 to 24": 18}, "modes_that_carry_the_most_heat": [{"branch": 3, "at": "q = (1/17, 0, 0)", "equivalent_wavevectors": 2, "frequency_cm-1": 17, "speed_km_per_s": 3.5, "lifetime_ps": 270, "percent_of_heat": 2.3}, {"branch": 3, "at": "q = (0, 1/9, 0)", "equivalent_wavevectors": 2, "frequency_cm-1": 19, "speed_km_per_s": 3.8, "lifetime_ps": 200, "percent_of_heat": 2.1}, {"branch": 3, "at": "q = (0, 1/9, 1/9)", "equivalent_wavevectors": 4, "frequency_cm-1": 28, "speed_km_per_s": 3.7, "lifetime_ps": 120, "percent_of_heat": 2.1}, {"branch": 3, "at": "q = (1/17, 0, 1/9)", "equivalent_wavevectors": 4, "frequency_cm-1": 26, "speed_km_per_s": 3.6, "lifetime_ps": 120, "percent_of_heat": 2.0}, {"branch": 3, "at": "q = (0, 0, 1/9)", "equivalent_wavevectors": 2, "frequency_cm-1": 23, "speed_km_per_s": 4.2, "lifetime_ps": 130, "percent_of_heat": 1.8}, {"branch": 3, "at": "q = (1/17, 1/9, 1/9)", "equivalent_wavevectors": 8, "frequency_cm-1": 31, "speed_km_per_s": 3.5, "lifetime_ps": 64, "percent_of_heat": 1.7}, {"branch": 1, "at": "q = (1/17, 0, 0)", "equivalent_wavevectors": 2, "frequency_cm-1": 8, "speed_km_per_s": 1.9, "lifetime_ps": 720, "percent_of_heat": 1.7}, {"branch": 1, "at": "q = (1/17, 1/9, 1/9)", "equivalent_wavevectors": 8, "frequency_cm-1": 16, "speed_km_per_s": 1.9, "lifetime_ps": 210, "percent_of_heat": 1.6}], "heat_capacity_weighted_anharmonic_linewidth_percent_of_frequency": 0.87, "cubic_forces_at_classical_thermal_displacements_percent_of_harmonic": 21, "four_phonon_percent_of_heat_carrying_phonons_scattering": 13, "tunnelling_percent_of_conductivity": 1}, "structure": {"cell": {"a": 4.213, "b": 7.512, "c": 7.067}, "sites": [["Cd", "2a", 0, 0.1721, 0], ["Be", "2b", 0.5, 0.343, 0.4931], ["Te", "2a", 0, 0.1895, 0.3964], ["Te", "2b", 0.5, 0.3661, 0.8405]], "relaxed_in": "r²SCAN+rVV10", "starting_structure": "a calculated one from the Alexandria database"}, "ground_state": {"method": "r²SCAN+rVV10", "program": "dft", "energy_above_hull_meV_per_atom": 40, "magnetic_order": "none"}, "notes_on_the_results": {"notes": ["The conductivity would be 17% higher without four-phonon scattering, and 2% lower in the relaxation-time approximation.", "Our own correction for the longest sound waves, which phono3py's mesh samples poorly, gives 12% of the conductivity.", "By the fitted force constants, the lowest optical mode at Γ is 35 cm⁻¹, moving the atoms mostly along a, with 56% of its kinetic energy on Cd and 44% on Te (44% on Te2); and the lowest mode of the waves that double the cell, at q = (0, 1/2, 0), is 27 cm⁻¹, moving the atoms mostly along a, with 64% of its kinetic energy on Te (34% on Te2 and 30% on Te1) and 34% on Cd. Under 40 cm⁻¹ the fit can be off by tens of cm⁻¹, and can hide a weak instability. A mode can be low because its atoms are heavy, so these shares needn't show which atom is held most loosely.", "A separate calculation of its harmonic spectrum, by frozen waves, found no imaginary mode at its own wavevectors.", "The remaining notes are on the crystal's structure and ground state.", "Another structure of this formula, one built by analogy in space group I-42d, lies 22 meV per atom below the crystal."]}, "run_times": {"this_property": ["Drawing of randomly displaced supercells: 1 s on 4 vCPUs (AMD EPYC).", "r²SCAN+rVV10 single point, 160 runs: from 5 s (32 atoms, 8 k-points) to 22 s (40 atoms, 18 k-points) on 16 vCPUs (AMD EPYC), summing to 28 min.", "r²SCAN+rVV10 single point, 22 runs: from 13 s (24 atoms, 8 k-points) to 18 s (32 atoms, 6 k-points) on 4 vCPUs (AMD EPYC), summing to 6.0 min.", "r²SCAN DFPT permittivity and Born charges with their ground state (8 atoms, 72 k-points, further k-points of its own for the field's response): 33 s on 16 vCPUs (AMD EPYC).", "phono3py and FourPhonon, phonon Boltzmann transport with three-phonon scattering and randomly sampled four-phonon processes, after a fit of force constants to given forces (8 atoms, 1,377 three-phonon q-points): 4.9 min on 16 vCPUs (AMD EPYC).", "Together these used 9.4 vCPU-hours."]}}